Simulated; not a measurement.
{"formula": "Rb2(HTe)(SeH)", "space_group": "Pm", "property": "band gap", "method": {"name": "HSE06, without phonons or spin–orbit coupling, but for the values that name the coupling", "program": "dft", "known_error": "In our tests on 150 semiconductors to which it gave 1 to 4 eV, HSE06 missed the measured gap by 0.3 eV on average, and was up to about 1 eV too narrow in ionic ones."}, "notes": ["The change that spin–orbit coupling makes to the gap is from HSE06 made self-consistent with it.", "In our tests on 16 gaps under 4 eV, HSE06 with the coupling was 0.2 eV narrower than measured on average, and it can be 1 eV narrower in an ionic crystal."], "values": {"band_gap_eV": 3.49, "gap_type": "direct", "valence_top_at": "Γ", "conduction_bottom_at": "Γ", "least_direct_gap_eV": 3.49, "band_gap_with_spin_orbit_eV": 3.26, "least_direct_gap_with_spin_orbit_eV": 3.26}, "structure": {"cell": {"a": 4.759, "b": 5.523, "c": 7.292, "beta": 103.93}, "sites": [["Rb", "1a", 0, 0, 0], ["Rb", "1b", 0.5075, 0.5, 0.5025], ["H", "1a", 0.692, 0, 0.3435], ["H", "1b", 0.7689, 0.5, 0.1359], ["Te", "1a", 1.0095, 0, 0.5026], ["Se", "1b", 0.4901, 0.5, 0.9943]], "relaxed_in": "r²SCAN+rVV10", "starting_structure": "a calculated one from the Open Quantum Materials Database"}, "ground_state": {"method": "r²SCAN+rVV10", "program": "dft", "energy_above_hull_meV_per_atom": 43, "band_gap_eV": 2.98, "band_gap_with_spin_orbit_eV": 2.78, "magnetic_order": "none"}, "run_times": {"this_property": ["HSE06 single point with band energies (6 atoms, 48 k-points, bands at 5 k-points): 16 s on 16 vCPUs (AMD EPYC).", "HSE06 single point (6 atoms, 24 k-points): 6 s on 16 vCPUs (Intel Xeon).", "HSE06+SOC single point (6 atoms, 24 k-points): 17 s on 16 vCPUs (AMD EPYC).", "Together these used 10 vCPU-minutes."]}}